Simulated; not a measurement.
{"material": "amorphous Ti₄₉Ta₃₁Al₂₀ oxide", "nominal_atomic_percent": {"Al": 6.55, "O": 67.27, "Ta": 10.15, "Ti": 16.04}, "how_its_cells_were_made": "The learned potential PET-MAD-S 1.6 cooled 6 melts of about 100 atoms (starting temperature 3800 to 4200 K) at 84 to 93 K/ps, with its pressure corrected to DFT's, to 45% of their starting temperature, and then to 300 K in a few ps. VASP, in r²SCAN+rVV10 without spin, then relaxed each glass's atoms and volume at 0 K. Springs kept the hot anions from pairing. So fast a quench leaves more disorder than a real glass has, and the composition may really crystallise or unmix.", "cell": "Number 1 of 6. One cell's values scatter about the glass's.", "atoms_in_the_cell": {"Al": 6, "O": 66, "Ta": 10, "Ti": 16}, "structure": {"method": "A learned potential's quench, last relaxed in r²SCAN+rVV10 by our DFT code.", "cubic_cell_side_angstrom": 10.435, "positions_angstrom": {"Al": [[7.33, 8.78, 6.92], [5.67, 0.46, 0.59], [3.81, 6.29, 3.94], [7.1, 9.66, 3.07], [3.19, 1.83, 9.98], [4.8, 2.64, 2.17]], "O": [[2.28, 9.0, 6.24], [7.54, 0.19, 6.88], [0.97, 5.24, 1.7], [2.44, 1.82, 8.25], [6.39, 2.1, 1.21], [2.67, 4.93, 3.54], [0.48, 4.31, 4.64], [4.88, 5.06, 4.85], [0.17, 3.47, 7.22], [3.77, 4.21, 8.27], [1.68, 1.72, 5.5], [9.69, 1.5, 4.95], [9.58, 0.73, 8.78], [3.8, 6.89, 5.77], [3.35, 8.42, 8.8], [5.52, 8.82, 7.2], [5.82, 8.01, 10.19], [7.1, 7.35, 5.9], [6.79, 9.6, 1.35], [5.24, 6.07, 8.15], [8.65, 1.43, 0.29], [7.79, 4.26, 1.55], [7.96, 8.46, 8.6], [5.92, 4.14, 6.8], [3.9, 0.24, 10.41], [9.18, 8.69, 6.46], [4.83, 2.45, 9.51], [8.09, 3.09, 4.01], [2.81, 4.04, 6.14], [0.48, 9.51, 4.13], [1.36, 1.75, 0.21], [3.85, 2.51, 3.84], [5.98, 2.15, 4.97], [1.28, 9.65, 1.48], [9.7, 5.84, 10.07], [7.13, 5.74, 3.74], [7.79, 0.84, 3.17], [4.97, 0.74, 2.42], [5.73, 3.96, 2.89], [0.34, 7.59, 8.37], [1.36, 2.57, 2.99], [10.02, 0.97, 2.26], [8.09, 2.49, 6.63], [2.19, 7.29, 3.63], [10.39, 6.91, 5.1], [9.56, 6.13, 2.98], [1.98, 7.27, 0.16], [3.36, 2.9, 1.12], [4.18, 9.05, 4.18], [1.56, 4.2, 9.8], [4.9, 6.56, 2.59], [2.59, 0.33, 3.61], [7.35, 3.22, 9.02], [1.13, 9.85, 9.48], [9.35, 9.16, 0.03], [5.57, 4.97, 0.21], [0.47, 10.18, 6.98], [6.58, 0.44, 9.41], [3.6, 8.72, 1.59], [9.92, 3.39, 1.36], [1.74, 5.68, 7.8], [6.34, 10.13, 4.66], [8.37, 4.95, 5.7], [3.96, 0.38, 6.15], [8.16, 8.39, 3.59], [7.71, 6.77, 1.14]], "Ta": [[7.68, 1.22, 5.14], [7.83, 1.46, 8.55], [4.5, 0.69, 4.28], [1.05, 6.13, 9.53], [9.86, 9.16, 8.39], [8.4, 6.87, 4.67], [10.42, 0.41, 0.4], [8.21, 2.38, 1.9], [6.59, 4.17, 4.86], [5.59, 4.05, 9.02]], "Ti": [[6.19, 5.57, 1.89], [7.58, 8.29, 0.18], [0.67, 0.97, 3.8], [5.0, 7.8, 8.67], [2.15, 0.63, 6.85], [1.47, 3.44, 1.29], [4.06, 8.72, 5.95], [1.89, 3.84, 7.89], [0.87, 5.86, 3.61], [2.66, 9.09, 0.01], [0.51, 8.65, 5.68], [2.42, 9.04, 2.86], [2.34, 3.39, 4.48], [9.57, 3.5, 5.77], [4.31, 5.2, 6.68], [9.35, 5.25, 1.33]]}}, "density": {"method": "The volume that VASP's r²SCAN+rVV10 gave after the learned potential's quench.", "known_error": "It was 4% from the measured density (root mean square) in 45 oxide glasses and dense films.", "g_per_cm3": 5.54}, "thermal_conductivity": {"method": "Calculated by the harmonic theory of Allen and Feldman, in r²SCAN+rVV10 without spin, by our plane-wave PAW DFT code. That relaxed the cell's atoms again at its volume, to 0.003 eV/Å, and found its force constants by perturbation theory, at 500 eV and Γ. They were interpolated to 4×4×4 wavevectors, with the long-ranged forces of the Born charges. A mode's diffusivity sums its couplings to the others by the heat flux, and we gave that sum's delta function a Gaussian's standard deviation of 1.3 meV, which is four spacings of the lower half of the modes. The modes have Bose–Einstein statistics, and the structure is frozen at every temperature. Anharmonicity, the long free paths of sound waves, any electrons' heat and a film's interfaces are left out.", "known_error": "It usually reads low, and it failed its check on films. For about 55 bulk oxide glasses at room temperature, it gave a median 0.8 of the measured value, and 0.65 to 1.1 for eight in ten. About a quarter of those were measured as diffusivities, which we multiplied by our own heat capacities. For 19 oxide and nitride films the median was 0.8 too, but that range was 0.5 to 1.6, and it predicted the changes between one laboratory's films no better than assuming none. In–Zn and In–Ga–Zn oxides read 0.45 to 0.75, and no oxide of Hf or Zr could be checked. Other temperatures are nearly unchecked, and the cold values can be much lower still, as Si₃N₄'s was at 100 K.", "at_300_k_w_per_m_k": 0.969, "along_x_y_and_z_at_300_k_w_per_m_k": [1.02, 0.932, 0.953], "by_temperature_w_per_m_k": {"100 K": 0.394, "150 K": 0.601, "200 K": 0.762, "250 K": 0.882, "300 K": 0.969, "400 K": 1.08, "500 K": 1.14, "600 K": 1.18}}, "dielectric_response": {"method": "Perturbation theory in r²SCAN+rVV10 by our DFT code, on a shifted 2×2×2 mesh, with the ions' part from the harmonic modes at Γ. One soft mode can dominate that part in a cell.", "known_error": "These weren't themselves checked against measurements. In 356 oxide cells both constants were a median 2% above those of a method in VASP, whose static constant erred by about 25% against measured oxides. That one was 1.6 to 1.8 times too high for five of nine films with much La or Zr, and only 0.4 to 0.6 of the four highest measured constants, those of Nb₂O₅, SrTa₂O₆, LaLuO₃ and a bismuth borate.", "electronic_dielectric_constant": 4.86, "static_dielectric_constant": 21.5, "mean_born_charges_e": {"Al": 3.48, "O": -2.47, "Ta": 6.03, "Ti": 5.11}}, "run_times": ["r²SCAN+rVV10 relaxation, perturbation theory with a field and Allen–Feldman sums in our DFT code (98 atoms): 435 s on 16 vCPUs (AMD EPYC)."]}